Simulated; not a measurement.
{"formula": "Pb6LaO7Br", "space_group": "Cmcm", "property": "relaxed structure and formation energy", "method": {"name": "r²SCAN+rVV10", "program": "dft", "known_error": "On layered crystals in our tests, it missed measured formation enthalpies by 0.08 eV per atom and volumes by 1.9% on average. Its competing phases and elements may have used any of our builds. Put on one zero, their energies agreed within 0.13 meV per atom in nine of ten, but about one magnetic run in fifty ended in another state."}, "notes": ["A learned potential took the relaxation's first steps, and DFT finished it. No distortion of lower symmetry was looked for, except any that an order of spins or orbitals brings, so the crystal may be unstable against one.", "The values with spin–orbit coupling rest on a further run, with no atom moved. All the others leave it out. In our tests on four compounds of Pb, formation energies lay 0.12 eV per atom below measured enthalpies on average without the coupling, and 0.03 below with it.", "The hull is built from a list of measured and predicted phases of these elements, in the same method. Most of those were relaxed by a learned potential and then loosely by DFT, which in a few left the potential's cell as it was.", "Without spin–orbit coupling, which lowers free atoms of Tl, Pb, Bi and Po, the cohesive energy is too high.", "A label such as Pb1 counts that element's sites, in the structure's order.", "Our list of phases has no other structure of this formula, so none was compared.", "The gap in r²SCAN+rVV10 is typically 20 to 30% too narrow, by our tests.", "With spin–orbit coupling a gap in r²SCAN+rVV10 is usually too narrow, so it needn't be nearer the real one than the gap without."], "caution": "Some of these results are doubtful; see the notes after them.", "structure": {"cell": {"a": 9.592, "b": 15.97, "c": 8.158}, "sites": [["Pb", "8f", 0, 0.2346, 0.011], ["Pb", "8g", 0.2086, 0.6044, 0.25], ["Pb", "8g", 0.2401, 0.8658, 0.25], ["La", "4a", 0, 0, 0], ["O", "4c", 0, 0.8089, 0.25], ["O", "8g", 0.1548, 0.9913, 0.25], ["O", "16h", 0.1523, 0.1331, 0.0297], ["Br", "4b", 0, 0.5, 0]], "relaxed_in": "r²SCAN+rVV10", "before_relaxation": {"source": "a measured one from the Crystallography Open Database", "space_group": "Cmcm", "cell": {"a": 9.59, "b": 16.146, "c": 8.146}, "sites": [["Pb", "8f", 0, 0.2322, 0.0102], ["Pb", "8g", 0.2086, 0.6038, 0.25], ["Pb", "8g", 0.2442, 0.8681, 0.25], ["La", "4a", 0, 0, 0], ["O", "4c", 0, 0.8068, 0.25], ["O", "8g", 0.1552, 0.9918, 0.25], ["O", "16h", 0.1537, 0.132, 0.0294], ["Br", "4b", 0, 0.5, 0]]}}, "values": {"formation_energy_eV_per_atom": -1.695, "energy_above_hull_meV_per_atom": 0, "cohesive_energy_eV_per_atom": 4.65, "band_gap_eV": 2.18, "gap_is_direct": false, "least_direct_gap_eV": 2.4, "density_g_per_cm3": 8.37, "volume_Å3_per_atom": 20.83, "magnetic_order": "none", "formation_energy_with_spin_orbit_eV_per_atom": -1.601, "band_gap_with_spin_orbit_eV": 2.07, "least_direct_gap_with_spin_orbit_eV": 2.3, "dimensions_of_bonding": 2, "is_polar": false, "nearest_neighbours_Å": {"Pb–O": 2.17, "La–O": 2.53, "Pb–Br": 3.31}, "neighbours": {"Pb1": "3 O (2 at 2.19 and 1 at 2.24 Å) [PbO₃ trigonal pyramid]", "Pb2": "3 O (1 at 2.23 and 2 at 2.28 Å) and 2 Br at 3.31 Å", "Pb3": "4 O (1 at 2.17, 2 at 2.43 and 1 at 2.48 Å), 5 Pb (2 at 3.52, 2 at 3.80 and 1 at 3.84 Å), 2 La at 3.75 Å and 2 Br at 3.87 Å", "La": "8 O (4 at 2.53 and 4 at 2.59 Å) [LaO₈ cube]", "O1": "4 Pb (2 at 2.24 and 2 at 2.48 Å)", "O2": "2 Pb at 2.17 and 2.23 Å (122° apart) and 2 La at 2.53 Å", "O3": "3 Pb (1 at 2.19, 1 at 2.28 and 1 at 2.43 Å) and 1 La at 2.59 Å", "Br": "8 Pb (4 at 3.31 and 4 at 3.87 Å)"}, "lowest_mixture_of_other_formulas": [{"formula": "Pb4La2O7", "space_group": "P-1", "share_of_atoms": 0.433, "formation_energy_eV_per_atom": -2.239}, {"formula": "Pb13O10Br6", "space_group": "C2/c", "share_of_atoms": 0.322, "formation_energy_eV_per_atom": -1.266, "structure_is_from": "the Materials Project"}, {"formula": "PbO", "space_group": "P4/nmm", "share_of_atoms": 0.244, "formation_energy_eV_per_atom": -1.271, "structure_is_from": "the Materials Project"}], "energy_above_that_mixture_meV_per_atom": -6}, "measured": ["Measured at an unlisted temperature: a = 9.590 Å, b = 16.146 Å and c = 8.146 Å (Siidra et al., Inorganic Chemistry, 2007; COD 4307697). The relaxed volume is 0.9% smaller. In the measured cell, the relaxed fractional coordinates put every atom within 0.06 Å of its measured place.", "Measured: volume 21.02 Å³/atom (293 K, diffraction)."], "notes_on_the_results": {"notes": ["Through its 3 O, Pb1 shares edges with 2 Pb and 1 La, and corners with 3 Pb (Pb–O–Pb 126 to 144°). Through its 3 O and 2 Br, Pb2 shares a face with 1 Pb, edges with 4 Pb and 2 La, and corners with 8 Pb (Pb–O/Br–Pb 106 to 180°). Through its 4 O and 2 Br, Pb3 shares a face with 1 Pb, edges with 6 Pb and 2 La, and corners with 7 Pb (Pb–O/Br–Pb 100 to 180°). Through its 8 O, La shares edges with 10 Pb and 2 La.", "The strongest bonds, judged by their lengths, form layers, and the shortest contact between those is Pb–Pb at 3.80 Å.", "The formation energy is relative to fcc Pb, double hcp La, O₂ molecules and solid Br₂.", "No moments survive from a start with parallel spins.", "The band gap is indirect, from a point near k = (0.51, 0, 0) to Γ. The least direct gap lies at Γ. Here k is in the reciprocal axes of the conventional cell.", "Its band edges weren't searched for again with spin–orbit coupling, so its gap with that may be too wide."]}, "run_times": {"relaxation_and_ground_state": ["r²SCAN+rVV10 single point (30 atoms, 16 k-points, spin-polarised): 13 s on 16 vCPUs (AMD EPYC).", "r²SCAN+rVV10 single point (30 atoms, 16 k-points): 21 s on 4 vCPUs (AMD EPYC).", "r²SCAN+rVV10 relaxation, 2 runs (30 atoms): 21 s (16 k-points, 8 steps) and 24 s (72 k-points, 2 steps) on 16 vCPUs (AMD EPYC).", "r²SCAN+rVV10 single point with band energies, 2 runs (30 atoms, 16 k-points): 13 s (bands at 22 k-points) and 27 s (bands at 59 k-points) on 16 vCPUs (AMD EPYC).", "r²SCAN+rVV10+SOC single point with band energies (30 atoms, 16 k-points, bands at 12 k-points): 31 s on 16 vCPUs (AMD EPYC).", "Together these used 36 vCPU-minutes."]}}